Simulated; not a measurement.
{"formula": "NaHgNpCl6", "space_group": "P312", "property": "effective masses", "method": {"name": "r²SCAN+rVV10 without spin–orbit coupling or phonons, as the bare bands' conductivity masses, averaged over each edge's carriers at 300 K", "program": "The DFT code and BoltzTraP2 26.3.1"}, "notes": ["A carrier's mass is the harmonic mean over directions.", "The distance to the next band is the least at one k-point, among the states within 0.1 eV of the edge.", "A density-of-states mass is that of one band with both spins which would hold as many carriers.", "The moments are held in their order, which a real crystal may have lost at 300 K. Another order, even of nearly the same energy, can halve or double a heavy mass.", "In reality an actinide's 5f bands are much changed by spin–orbit coupling and by correlation, which are left out, so the figures for any edge that is made of them are only a rough guide.", "The remaining notes are on the crystal's structure and ground state.", "A partly filled 5f shell has several states in r²SCAN, and a calculation can end in one that is up to 0.1 eV per atom above the lowest, with another gap and another ranking of the magnetic orders.", "The ground state's moments on neptunium are the spins alone, without the orbital moments that spin–orbit coupling brings. The real moments on neptunium, and their order, may be quite different, or they may vanish.", "r²SCAN puts the filled 5f levels of neptunium too high and the empty ones too low, so the real gap may be much wider than r²SCAN's, as it was by 1.5 to 2 eV in our tests of three dioxides.", "The ground state's two gaps alone don't show whether spin–orbit coupling has inverted the bands.", "With spin–orbit coupling a gap in r²SCAN+rVV10 is usually too narrow, unless the bands are inverted, so it needn't be nearer the real one than the gap without.", "r²SCAN+rVV10 can choose the wrong magnetic order, or give one to a crystal that really has none."], "caution": "Some of these results are doubtful; see the notes after them.", "structure": {"cell": {"a": 6.902, "c": 6.098}, "sites": [["Na", "1a", 0, 0, 0], ["Hg", "1d", "1/3", "2/3", 0.5], ["Np", "1e", "2/3", "1/3", 0], ["Cl", "6l", 0.3474, 0.0226, 0.7559]], "relaxed_in": "r²SCAN+rVV10", "starting_structure": "a calculated one from the Alexandria database"}, "values": {"electron_mass_mₑ": 1.2, "electron_masses_by_direction_mₑ": {"in the ab plane": 1.7, "along c": 0.82}, "electron_density_of_states_mass_mₑ": 0.73, "effective_density_of_conduction_states_at_300_K_per_cm3": 1.6e+19, "conduction_bottom_at": "Γ", "distance_to_the_next_conduction_band_of_its_spin_eV": 0.93, "distance_to_the_conduction_bottom_of_the_other_spin_eV": 0.24, "hole_mass_mₑ": 10, "hole_masses_by_direction_mₑ": {"in the ab plane": 10, "along c": 9.3}, "hole_density_of_states_mass_mₑ": 7.7, "effective_density_of_valence_states_at_300_K_per_cm3": 5.3e+20, "valence_top_at": "A", "distance_to_the_next_valence_band_of_its_spin_eV": 1.12, "distance_to_the_valence_top_of_the_other_spin_eV": 2.47}, "ground_state": {"method": "r²SCAN+rVV10", "program": "dft", "energy_above_hull_meV_per_atom": 124, "magnetic_order": "ferromagnetic"}, "notes_on_the_results": {"notes": ["The gap of these bands, 0.28 eV, is well under HSE06's, 0.73, so their edges may be other states than the real ones, or have other shapes.", "The remaining notes are on the crystal's structure and ground state.", "The crystal's relaxation moved far from the starting structure.", "The crystal's strongest bonds, judged by their lengths, formed layers before its relaxation, and now form a three-dimensional network."], "on_the_method": {"known_error": "We have no test on magnets or on bands as narrow as its holes', whose masses depend strongly on the functional, and whose real carriers often hop as small polarons."}}, "run_times": {"this_property": ["r²SCAN+rVV10 single point with band energies, 5 runs (9 atoms, 192 k-points, spin-polarised): from 20 s (bands at 34 k-points) to 1.9 min (bands at 37 k-points) on 16 vCPUs, summing to 4.8 min.", "BoltzTraP2, band interpolation and Boltzmann transport (9 atoms, 5 bands, 128 irreducible k-points): 4 s on 4 vCPUs (Intel Xeon).", "Together these used 76 vCPU-minutes."]}}